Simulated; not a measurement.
{"formula": "Cs2Hg6S7", "space_group": "P4_2nm", "property": "the gap in a hybrid made for molecules, with unscreened exchange at long range", "method": {"name": "a long-range corrected hybrid, starting from the crystal as relaxed in r²SCAN+rVV10", "program": "dft", "settings": {"hybrid": "LC-wPBE"}, "run_in": "LC-ωPBE", "as_run": ["The DFT code calculated the crystal as relaxed in r²SCAN+rVV10, with no atom moved, in LC-ωPBE, which has no exact exchange at short range and 100% at long range, on PBE."], "in_general": "CAM-B3LYP (Yanai et al., 2004) and LC-ωPBE (Vydrov and Scuseria, 2006) lack a crystal's screening. Spin–orbit coupling and zero-point motion are left out. Allowing for those, in our tests CAM-B3LYP's gaps were 1 to 3 eV too wide in semiconductors and main-group oxides, and LC-ωPBE's 4 to 5, reaching 5 and 7 with partly filled d shells. CAM-B3LYP was within about 1 eV in alkali halides and alkaline-earth fluorides. The DFT code gives the levels and the moments. Our own scripts find the band edges, taking levels between the k-mesh's points from a like hybrid of shorter range."}, "notes": ["The DFT code calculated the crystal as relaxed in r²SCAN+rVV10, with no atom moved, in LC-ωPBE, which has no exact exchange at short range and 100% at long range, on PBE."], "values": {"band_gap_by_LC-ωPBE_in_eV": 6.15}, "structure": {"cell": {"a": 14.006, "c": 4.173}, "sites": [["Cs", "4c", 0.1694, 0.1694, 0], ["Hg", "4c", 0.4014, 0.4014, 0.1083], ["Hg", "8d", 0.0749, 0.652, 0.0085], ["S", "2a", 0, 0, 0.284], ["S", "4c", 0.3163, 0.3163, 0.5061], ["S", "8d", 0.0205, 0.3062, 0.5077]], "relaxed_in": "r²SCAN+rVV10", "starting_structure": "a measured one from the Crystallography Open Database"}, "notes_on_the_results": {"notes": ["Band gap (LC-ωPBE): 6.15 eV, direct, at Γ. r²SCAN+rVV10's own gap is 0.97 eV, and direct."]}, "run_times": {"this_calculation": ["LC-ωPBE single point (30 atoms, 12 k-points): 2.7 min on 32 vCPUs (AMD EPYC).", "The DFT code, double-range-separated hybrid single point with band energies (30 atoms, 12 k-points, bands at 1 k-point): 3.1 min on 32 vCPUs (Intel Xeon).", "Together these used 3.1 vCPU-hours."]}}